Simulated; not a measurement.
{"formula": "Tl2PdBr2Cl2", "space_group": "Cmmm", "property": "spin–orbit splittings at the band edges", "method": {"name": "r²SCAN with spin–orbit coupling", "program": "dft", "known_error": "In our tests on 11 semiconductors with no atom heavier than tellurium, r²SCAN's split-off energies were typically 5% under the measured ones (in Carrier and Wei, arXiv:cond-mat/0403409), while its gaps are usually too narrow, and its spin splittings have had only one test against measurement (Sakano et al., arXiv:1205.3005)."}, "notes": ["The bands, and so the gap, were made self-consistent with spin–orbit coupling, with no atom moved.", "The crystal has an inversion, which with time reversal keeps every level twofold, so no band's spins are split.", "Coordinates of k are in the reciprocal axes of the conventional cell."], "caution": "The crystal's structure or ground state is in some doubt; see the notes after the results.", "values": {"r²SCAN_gap_without_the_coupling_eV": 0.78, "r²SCAN_gap_with_the_coupling_eV": 0.75, "valence_top_at": "Γ", "conduction_bottom_at": "zone-boundary point k = (0, 1, 0)", "valence_spin_splitting_meV": 0, "valence_spin_splitting_coefficient_α_eV_Å": 0, "conduction_spin_splitting_meV": 0, "conduction_spin_splitting_coefficient_α_eV_Å": 0}, "structure": {"cell": {"a": 9.731, "b": 10.631, "c": 4.213}, "sites": [["Tl", "4e", 0.25, 0.25, 0], ["Pd", "2c", 0.5, 0, 0.5], ["Br", "4h", 0.2475, 0, 0.5], ["Cl", "4j", 0, 0.2825, 0.5]], "relaxed_in": "r²SCAN+rVV10", "starting_structure": "a calculated one, made by putting other elements into a structure from the Materials Project or the Crystallography Open Database and relaxing it with the learned potential PET-OMat"}, "ground_state": {"method": "r²SCAN+rVV10", "program": "dft", "energy_above_hull_meV_per_atom": 10, "magnetic_order": "none"}, "notes_on_the_results": {"notes": ["Without the coupling, neither edge is a threefold level that lies clear of the other bands, so no split-off energy is given.", "The remaining notes are on the crystal's structure and ground state.", "In our tests on compounds of Rh, Ir, Pd, Pt or Au with oxygen or a halogen, so narrow a gap in r²SCAN+rVV10 was typically 45 to 65% narrower than HSE06's, which may itself be too wide."]}, "run_times": {"this_property": ["r²SCAN single point, 2 runs (7 atoms): 7 s (48 k-points) and 12 s (168 k-points) on 4 vCPUs (Intel Xeon).", "r²SCAN single point with band energies, 2 runs (7 atoms, 120 k-points): 6 s (bands at 28 k-points) and 10 s (bands at 116 k-points) on 4 vCPUs (AMD EPYC).", "r²SCAN+SOC single point with band energies (7 atoms, 72 k-points, with a search for the band edges over many further k-points): 13 s on 16 vCPUs (Intel Xeon).", "Together these used 5.8 vCPU-minutes."]}}